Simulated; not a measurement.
{"formula": "CeMgCu2", "space_group": "P6_3/mmc", "property": "electric field gradients and quadrupole couplings", "method": {"name": "r²SCAN", "program": "dft", "known_error": "These runs use the DFT code's usual PAW data, as the ground state did."}, "notes": ["The gradients are for atoms at rest. Vzz is the tensor's principal value of largest size. A coupling is the size of eQVzz/h, for the isotope's tabulated quadrupole moment Q (Stone, IAEA, INDC(NDS)-0833, 2021).", "Spin–orbit coupling is left out, which can move the gradients at and beside Ce. In our tests it moved some heavy elements' by next to nothing, and Bi's in Bi₂Se₃ by over half.", "The remaining notes are on the crystal's structure and ground state.", "r²SCAN leaves the 4f electron of trivalent Ce at the Fermi level, which can make an insulator a metal. A partly filled 4f shell has several states in r²SCAN, and a calculation can end in one that is up to 0.1 eV per atom above the lowest.", "r²SCAN can give a metal moments that are too large, or that the real one lacks, and can choose the wrong order."], "caution": "Some of these results are doubtful; see the notes after them.", "values": {"sites": {"Ce": {"Vzz_1e21_V_per_m2": null}, "Mg": {"Vzz_1e21_V_per_m2": 2.51, "asymmetry": 0.04, "isotope": "25Mg", "quadrupole_coupling_size_MHz": 12.1, "highest_NQR_line_MHz": 3.62}, "Cu": {"Vzz_1e21_V_per_m2": 1.72, "asymmetry": 0.26, "Vzz_axis": "along c (along its bonds to Ce and Cu)", "isotope": "63Cu", "quadrupole_coupling_size_MHz": 9.15, "highest_NQR_line_MHz": 4.63}}}, "structure": {"cell": {"a": 4.613, "c": 8.568}, "sites": [["Ce", "2c", "1/3", "2/3", 0.25], ["Mg", "2a", 0, 0, 0], ["Cu", "4f", "1/3", "2/3", 0.5842]], "relaxed_in": "r²SCAN", "starting_structure": "a calculated one from the Materials Project"}, "ground_state": {"method": "r²SCAN", "program": "dft", "energy_above_hull_meV_per_atom": 19, "magnetic_order": "ferrimagnetic"}, "notes_on_the_results": {"notes": ["In 10²¹ V/m², Vzz comes out as −1.27 (asymmetry 0.78) at Ce. That isn't given as a value, since the f shell may be partly filled, and this calculation can't be relied on for which of its orbitals are filled.", "By Löwdin's projections in the DFT code, Cu's d orbitals hold 9.73 electrons, and dxy + dx²−y² − (dxz + dyz)/2 − dz² is +0.01, with z along the axis of Vzz. These counts move charge from anions to cations, so they compare only between sites with like neighbours, and to about 0.03 electron. A positive imbalance makes Vzz more positive, but uneven p orbitals, which aren't counted, often outweigh it.", "At Mg, a coarser mesh of k-points may change the gradient by up to a quarter, or by 0.04 × 10²¹ V/m² where it is small.", "The gradients are those of the magnetic state, whose order, uneven filling of the orbitals or slight distortion can give a site a gradient or an asymmetry that the structure's symmetry forbids. Where it makes a site's atoms differ, the largest is given. Vzz runs from +1.55 to +1.72 at Cu and from −1.27 to −1.21 at Ce. An NQR line leaves out the hyperfine field of that order, which would split it.", "The remaining notes are on the crystal's structure and ground state.", "Learned potentials relaxed some other structures of this formula and put them higher, and DFT didn't calculate them, so one may still be lower.", "A distortion to a lower symmetry shifts atoms by up to 0.01 Å, which is averaged out in the structure that is given."]}, "run_times": {"this_property": ["r²SCAN single point with electric field gradients, with its SCF unconverged, 2 runs (16 atoms, 648 k-points, spin-polarised): 12 to 26 min each on 16 vCPUs (Intel Xeon).", "r²SCAN single point with electric field gradients (16 atoms, 648 k-points, spin-polarised): 11 min on 16 vCPUs (Intel Xeon).", "r²SCAN search for the lowest filling of the orbitals with electric field gradients (16 atoms, 648 k-points, spin-polarised): 24 min on 16 vCPUs (Intel Xeon).", "r²SCAN single point with electric field gradients on a coarser k-mesh as a check (16 atoms, 384 k-points, spin-polarised): 8.3 min on 16 vCPUs (Intel Xeon).", "r²SCAN single point with electric field gradients on a coarser k-mesh as a check, with its SCF unconverged, 2 runs (16 atoms, 384 k-points, spin-polarised): 7.0 to 17 min each on 16 vCPUs (Intel Xeon).", "r²SCAN search for the lowest filling of the orbitals with electric field gradients on a coarser k-mesh as a check (16 atoms, 384 k-points, spin-polarised): 33 min on 16 vCPUs (Intel Xeon).", "r²SCAN single point (16 atoms, 405 k-points, spin-polarised): 19 min on 32 vCPUs (AMD EPYC).", "Together these used 47 vCPU-hours."]}}